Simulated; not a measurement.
{"formula": "MoSeS", "space_group": "P-3m1", "property": "point defect", "of": {"defect": "N on Se's site"}, "method": {"name": "HSE06 supercell at one k-point, with the atoms held where r²SCAN+rVV10 left them after a search in PBEsol, and corrected for its size", "program": "VASP 6.6.1, with our DFT code for the band gap and the permittivities, and pydefect 0.10.1 for the correction"}, "notes": ["Charges from +1 to −1 were calculated, in a supercell of 54 atoms whose images lie 9.7 Å apart. There, at one mean-value k-point, away from Γ, VASP relaxed eight defect structures with PBEsol, and then, with r²SCAN+rVV10, the best at each charge that the defect held. A relaxation stops, often at its first step in the second functional, once it is predicted to gain under 4 meV more in the first or 8 meV in the second, and that gain is counted. One that runs out of steps may have up to 50 meV left. The size correction (after Kumagai and Oba) uses a static permittivity of 6.3 to 15.8 by axis.", "Only the nearest neighbours are listed, so longer bonds may be left out."], "caution": "Some of these results are doubtful; see the notes after them.", "structure": {"cell": {"a": 3.238, "c": 12.775}, "sites": [["Mo", "2d", "1/3", "2/3", 0.2401], ["Se", "2d", "1/3", "2/3", 0.6276], ["S", "2d", "1/3", "2/3", 0.8791]], "relaxed_in": "r²SCAN+rVV10", "starting_structure": "a calculated one from the Open Quantum Materials Database"}, "values": {"host_band_gap_eV": 1.26, "stable_charges": [0, -1], "transition_levels": [{"charges": "0/-1", "above_valence_band_eV": null, "below_conduction_band_eV": null}]}, "ground_state": {"method": "r²SCAN+rVV10", "program": "our DFT code", "energy_above_hull_meV_per_atom": 10, "magnetic_order": "none"}, "notes_on_the_results": {"notes": ["VASP then ran HSE06 on two of the defect's structures and on the perfect cell, with the atoms held. Those are the states that were stable in r²SCAN or might become so, and the hybrid hasn't tested any other charge. The valence-band top is the perfect cell's highest level, moved by r²SCAN's step from its k-point to the true top, and the gap of 1.3 eV is HSE06's by our DFT code.", "A carrier is widely spread in the hybrid. In so small a cell its exchange with itself and the size correction then make its level too deep, so that isn't settled. In our tests such acceptors came out 0.15 to 0.35 eV deeper than measured.", "As the Fermi level rises through the gap, the defect's charge goes from 0 to −1. (0/−1) isn't settled, and came out 0.45 eV above the valence-band top and 0.81 eV below the conduction-band bottom. No positive state was found to be stable in the gap.", "Counting from the valence-band top, the study from r²SCAN+rVV10's energies, in the same gap, has (0/−1) at 0.18 eV.", "At a charge of −1, it has 3 Mo at 2.02 Å, where Se had 3 Mo at 2.52 Å, and lies 0.7 Å off the site. At a charge of 0, with one unpaired electron and 59% of the atoms' spin on two Mo and one N, it has 3 Mo at 1.99 to 2.02 Å, where Se had 3 Mo at 2.52 Å, and lies 0.7 Å off the site.", "At a charge of 0 a carrier has a wide orbital, which in so small a cell gains up to 0.13 eV too much by exchange with itself, so it may be bound that much less.", "The remaining notes are on the crystal's structure and ground state.", "At its size, the gap in r²SCAN+rVV10 is typically 20 to 40% too narrow, by our tests, and can be under half the real one."], "on_the_method": {"known_error": "Only two deep acceptors' levels were checked, which were 0.06 and 0.13 eV deeper than measured."}}, "run_times": {"this_property": ["Our DFT code, r²SCAN single point, 2 runs (6 atoms): 5 s (98 k-points) and 9 s (432 k-points) on 4 vCPUs.", "Our DFT code, r²SCAN single point with band energies, 3 runs (6 atoms, 225 k-points): from 5 s (bands at 21 k-points) to 13 s (bands at 179 k-points) on 4 vCPUs (AMD EPYC), summing to 26 s.", "Our DFT code, HSE06 single point with band energies (6 atoms, 225 k-points, bands at 1 k-point): 59 s on 16 vCPUs (AMD EPYC).", "Our DFT code, HSE06 single point (6 atoms, 225 k-points): 38 s on 16 vCPUs (AMD EPYC).", "Our DFT code, r²SCAN single point with band energies (6 atoms, 225 k-points, bands at 4 k-points): 6 s on 4 vCPUs (AMD EPYC).", "Our DFT code, r²SCAN DFPT Γ-point phonons, permittivity and Born charges with their ground state (6 atoms, 225 k-points, further k-points of its own for the field's response): 25 s on 16 vCPUs (AMD EPYC).", "pydefect, finite-size charge corrections, 12 runs: 2 to 3 s each on 4 vCPUs, summing to 25 s.", "Its runs, timed or not, include those on the perfect crystal, and the semilocal search for the defect's structures."]}}